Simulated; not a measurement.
{"material": "Nb₃Pb on AlN(000-1)", "family": "contacts to nitride semiconductors", "design": {"semiconductor": "AlN", "face": "(000-1)", "contact": "Nb3Pb"}, "name": "Nb₃Pb on AlN(000-1)", "semiconductor": "AlN", "semiconductor_face": "(000-1)", "contact": "Nb3Pb", "contact_structure": "relaxed from COD 1523834", "contact_space_group": "Pm-3n", "spin": "none, so any magnetic order is left out", "terminating_element": null, "segregated_element": null, "method": "Periodic cells of alternating semiconductor and contact, each with two interfaces and its own orientation of the contact, which takes the strain. The learned potential PET-MAD chose each cell's endings and arrangement. Our DFT code then relaxed all but the semiconductor's middle in r²SCAN (PAW, 480 eV). A barrier joins r²SCAN's Fermi level to the bulk's HSE06 band edges through the electrostatic potential in that middle, with spin–orbit coupling in the valence edge. It is the named face's, and the interface energy is the mean of that face's and the opposite one's. The interface energy is against the bulk semiconductor and the strained contact, whose strain energy is the learned potential's, at the chemical potentials given, which are in the middle of any range that is left free, and against the pure element for any added atoms. That with no reservoir has each cell at the potentials that favour it least, of those that the two crystals allow. A relaxation has settled once its forces are under 0.12 eV/Å and the next step promises under 0.03 eV, or once they are under 0.35 eV/Å and two steps have gained under 0.03 eV.", "check_against_measurements": {"summary": "This method failed its comparison with measurements on such contacts. Against published electron barriers of 13 contacts on GaN and AlN, it was 1.16 eV off (root mean square), though studies of n-type and p-type layers differ by more than that among themselves. Within one study, the difference between two contacts was 1.00 eV off, which is worse than the 0.42 eV of predicting none. AlGaN₂, BN, most compounds and interface energies are unchecked. That comparison came before the search was made to favour stoichiometric faces, and a rerun of most of its cases was still worse than predicting none. The calculated gaps of GaN and AlN are 3.15 and 5.61 eV, against a measured 3.43 (Liu et al., MRS Proceedings) and 6.02 (Physical Review B 82, 075208, 2010). So these values are this method's, and aren't known to be a real contact's.", "properties": {}}, "notes": ["with one cell, the barrier is that of the arrangement found, and another search could give a different one", "on this polar face the barrier is rough, as the potential's slope in the semiconductor's middle is followed in a straight line to the face", "every interface is clean and at 0 K; the search lets the outer 3 to 4 Å of each crystal mix, which for a reactive metal can take up most or all of the contact, as that may be only 11 Å thick", "the search is short and can miss the lowest arrangement, and the barriers have no image lowering or band bending", "the k-mesh is shifted to leave out the zone's centre, so states at a band's very edge aren't sampled; a negative barrier means that the Fermi level lies in the band, and its size is rough", "VASP supplied the band edges' small steps from the k-mesh to the true extrema, and the spin–orbit shift", "in choosing the cells, any more or less N than a stoichiometric face has was priced at whichever end of the semiconductor's range of chemical potentials favours it least", "the search could add or remove outer atoms, so the element that meets the contact needn't be the one that usually ends this face"], "electron_barrier_eV": 1.89, "hole_barrier_eV": 3.72, "hse06_band_gap_eV": 5.61, "interface_energy_J_per_m2": 2.14, "interface_energy_with_no_reservoir_J_per_m2": 2.15, "values_are": "means over the cells", "cells_without_a_result": 0, "barrier_standard_error_eV": 0.27, "barrier_standard_error_is": "from the 0.27 eV by which such a contact's cells usually scatter", "chemical_potentials_against_the_elements_eV": {"Al": -1.63, "N": -1.63, "Nb": 0.03, "Pb": 0.03}, "cells": [{"contact_face": "(210)", "contact_strains_percent": [3.8, 0.5], "area_angstrom2": 66.8, "formula": "Al72N72Nb36Pb11", "electron_barrier_eV": 1.89, "hole_barrier_eV": 3.72, "interface_energy_J_per_m2": 2.14, "rough_electron_barrier_at_the_opposite_face_eV": 2.51, "k_mesh": [6, 2, 1], "largest_force_eV_per_angstrom": 0.065, "relaxation_settled": true, "thickest_mixed_layer_angstrom": 0.0, "contact_atoms": 47, "contact_atoms_over_3.6_angstrom_from_the_semiconductors": 31, "structure_from_the_learned_potential": {"lattice_angstrom": [[4.659, 2.69, 0.0], [-6.212, 10.759, 0.0], [-0.8, 3.682, 36.476]], "species": ["Nb", "Nb", "Pb", "Nb", "Nb", "Nb", "Pb", "Nb", "Pb", "Nb", "Nb", "Nb", "Nb", "Nb", "Al", "Al", "Al", "Al", "Al", "Al", "Al", "Al", "N", "N", "N", "N", "N", "N", "N", "N", "Al", "Al", "Al", "Al", "Al", "Al", "Al", "Al", "N", "N", "N", "N", "N", "N", "N", "N", "Al", "Al", "Al", "Al", "Al", "Al", "Al", "Al", "N", "N", "N", "N", "N", "N", "N", "N", "Al", "Al", "Al", "Al", "Al", "Al", "Al", "Al", "N", "N", "N", "N", "N", "N", "N", "N", "Al", "Al", "Al", "Al", "Al", "Al", "Al", "Al", "N", "N", "N", "N", "N", "N", "N", "N", "Al", "Al", "Al", "Al", "Al", "Al", "Al", "Al", "N", "N", "N", "N", "N", "N", "N", "N", "Al", "Al", "Al", "Al", "Al", "Al", "Al", "Al", "N", "N", "N", "N", "N", "N", "N", "N", "Al", "Al", "Al", "Al", "Al", "Al", "Al", "Al", "N", "N", "N", "N", "N", "N", "N", "N", "Al", "Al", "Al", "Al", "Al", "Al", "Al", "Al", "N", "N", "N", "N", "N", "N", "N", "N", "Nb", "Nb", "Nb", "Nb", "Nb", "Nb", "Pb", "Pb", "Nb", "Nb", "Pb", "Nb", "Nb", "Nb", "Nb", "Pb", "Nb", "Nb", "Pb", "Nb", "Nb", "Nb", "Nb", "Pb", "Nb", "Nb", "Pb", "Nb", "Nb", "Nb", "Nb", "Pb", "Nb"], "cartesian_positions_angstrom": [[-0.064, 1.669, -14.906], [-0.477, 5.349, -14.874], [-1.93, 7.97, -14.946], [-3.593, 10.57, -14.81], [2.236, 3.149, -14.865], [1.077, 8.211, -14.146], [-1.564, 12.309, -13.522], [1.88, 6.01, -12.908], [0.142, 3.598, -12.656], [-0.84, 9.551, -12.667], [-1.332, 6.362, -12.509], [1.695, 1.039, -12.499], [-3.406, 8.704, -12.482], [3.163, 3.713, -12.281], [1.487, 8.05, -10.454], [-3.067, 10.721, -10.327], [-1.582, 8.076, -10.267], [-6.165, 10.737, -10.249], [0.085, 5.39, -10.218], [-1.546, 2.786, -10.168], [-0.067, 10.722, -10.175], [1.563, 2.693, -10.172], [-1.563, 6.238, -9.8], [3.14, 3.626, -9.701], [-4.618, 11.645, -9.684], [-3.148, 8.94, -9.681], [-0.013, 8.919, -9.657], [-1.587, 11.662, -9.642], [1.565, 6.338, -9.615], [0.032, 3.614, -9.583], [-1.565, 6.266, -7.791], [3.122, 3.598, -7.738], [-3.12, 8.956, -7.746], [-4.642, 11.645, -7.74], [-0.002, 8.947, -7.744], [-1.569, 11.651, -7.733], [1.553, 6.304, -7.708], [0.011, 3.599, -7.688], [-1.564, 8.051, -7.206], [0.007, 0.004, -7.185], [1.576, 2.685, -7.183], [-0.011, 10.747, -7.188], [-0.009, 5.402, -7.176], [-1.553, 2.693, -7.169], [-3.109, 10.742, -7.17], [-3.099, 5.398, -7.168], [-4.662, 8.065, -5.267], [-3.105, 10.752, -5.257], [1.556, 8.078, -5.256], [-1.556, 8.062, -5.274], [3.106, 5.38, -5.252], [-0.005, 5.391, -5.258], [0.004, 0.0, -5.261], [1.562, 2.687, -5.258], [-1.554, 11.656, -4.694], [1.554, 0.895, -4.69], [-0.007, 8.963, -4.695], [-3.108, 8.958, -4.694], [1.554, 6.28, -4.691], [-1.555, 6.279, -4.683], [3.11, 3.586, -4.689], [0.005, 3.589, -4.698], [-1.553, 11.656, -2.781], [1.553, 0.897, -2.781], [0.0, 8.966, -2.781], [-3.106, 8.966, -2.781], [1.553, 6.276, -2.781], [-1.553, 6.276, -2.781], [3.106, 3.586, -2.781], [0.0, 3.586, -2.781], [-4.659, 8.069, -2.193], [-3.106, 10.759, -2.193], [1.553, 8.069, -2.193], [-1.553, 8.069, -2.193], [3.106, 5.38, -2.193], [0.0, 5.38, -2.193], [0.0, 0.0, -2.193], [1.553, 2.69, -2.193], [-4.659, 8.069, -0.294], [-3.106, 10.759, -0.294], [1.553, 8.069, -0.294], [-1.553, 8.069, -0.294], [3.106, 5.38, -0.294], [0.0, 5.38, -0.294], [0.0, 0.0, -0.294], [1.553, 2.69, -0.294], [-1.553, 11.656, 0.294], [1.553, 0.897, 0.294], [0.0, 8.966, 0.294], [-3.106, 8.966, 0.294], [1.553, 6.276, 0.294], [-1.553, 6.276, 0.294], [3.106, 3.586, 0.294], [0.0, 3.586, 0.294], [-1.553, 11.656, 2.193], [1.553, 0.897, 2.193], [0.0, 8.966, 2.193], [-3.106, 8.966, 2.193], [1.553, 6.276, 2.193], [-1.553, 6.276, 2.193], [3.106, 3.586, 2.193], [0.0, 3.586, 2.193], [-4.659, 8.069, 2.781], [-3.106, 10.759, 2.781], [1.553, 8.069, 2.781], [-1.553, 8.069, 2.781], [3.106, 5.38, 2.781], [0.0, 5.38, 2.781], [0.0, 0.0, 2.781], [1.553, 2.69, 2.781], [-4.658, 8.073, 4.665], [-3.107, 10.759, 4.666], [1.555, 8.068, 4.671], [-1.55, 8.07, 4.671], [3.108, 5.379, 4.666], [0.002, 5.378, 4.669], [-0.0, 0.001, 4.671], [1.552, 2.69, 4.67], [-1.556, 11.653, 5.28], [1.554, 0.896, 5.29], [0.002, 8.973, 5.281], [-3.106, 8.968, 5.284], [1.558, 6.27, 5.285], [-1.551, 6.274, 5.284], [3.103, 3.587, 5.285], [-0.002, 3.586, 5.29], [-1.563, 11.651, 7.156], [3.097, 3.588, 7.164], [0.002, 8.983, 7.158], [-1.552, 6.271, 7.164], [1.564, 6.26, 7.164], [-3.102, 8.975, 7.163], [-0.002, 3.589, 7.172], [-4.66, 11.655, 7.171], [-1.54, 8.069, 7.763], [4.646, 2.682, 7.768], [1.536, 8.052, 7.763], [0.007, 5.389, 7.796], [1.543, 2.692, 7.797], [-4.659, 8.1, 7.795], [-3.108, 10.756, 7.812], [-1.534, 2.678, 7.819], [4.639, 2.674, 9.616], [-1.498, 8.056, 9.616], [1.511, 8.007, 9.614], [-0.002, 5.41, 9.668], [1.526, 2.678, 9.669], [-4.658, 8.178, 9.669], [-3.128, 10.753, 9.699], [-1.469, 2.645, 9.711], [1.501, 0.873, 10.25], [-1.631, 6.233, 10.228], [0.004, 9.07, 10.27], [1.637, 6.212, 10.346], [-3.008, 8.93, 10.334], [3.088, 3.527, 10.353], [0.008, 3.666, 10.36], [-1.606, 11.67, 10.386], [-3.091, 7.053, 11.873], [-1.56, 9.759, 12.016], [1.512, 4.292, 12.057], [-1.737, 4.502, 12.113], [3.879, 2.326, 12.233], [1.577, 1.16, 12.342], [-0.094, 7.174, 12.601], [-4.459, 9.152, 13.367], [-0.666, 2.602, 13.836], [-2.435, 10.988, 14.514], [2.252, 2.876, 14.625], [-2.091, 7.722, 14.627], [0.257, 9.14, 14.656], [0.796, 5.421, 14.551], [0.49, 0.489, 15.135], [-1.953, 4.805, 15.544], [-4.461, 9.126, 16.382], [0.037, 6.727, 16.869], [-1.523, 9.414, 16.968], [2.767, 4.713, 16.892], [-3.038, 12.04, 16.941], [0.411, 3.351, 16.897], [-3.197, 6.943, 17.484], [0.502, 0.538, 18.105], [-1.993, 4.838, 18.66], [2.489, 2.482, 19.251], [0.966, 5.099, 19.236], [-0.927, 11.164, 19.276], [-0.572, 7.758, 19.279], [-3.308, 9.807, 19.285], [-0.75, 2.693, 19.847], [-3.23, 6.992, 20.501], [0.538, 0.608, 21.082]]}, "structure_relaxed_in_r2scan": {"lattice_angstrom": [[4.659, 2.69, 0.0], [-6.212, 10.759, 0.0], [-0.882, 3.733, 36.518]], "species": ["Nb", "Nb", "Pb", "Nb", "Nb", "Nb", "Pb", "Nb", "Pb", "Nb", "Nb", "Nb", "Nb", "Nb", "Al", "Al", "Al", "Al", "Al", "Al", "Al", "Al", "N", "N", "N", "N", "N", "N", "N", "N", "Al", "Al", "Al", "Al", "Al", "Al", "Al", "Al", "N", "N", "N", "N", "N", "N", "N", "N", "Al", "Al", "Al", "Al", "Al", "Al", "Al", "Al", "N", "N", "N", "N", "N", "N", "N", "N", "Al", "Al", "Al", "Al", "Al", "Al", "Al", "Al", "N", "N", "N", "N", "N", "N", "N", "N", "Al", "Al", "Al", "Al", "Al", "Al", "Al", "Al", "N", "N", "N", "N", "N", "N", "N", "N", "Al", "Al", "Al", "Al", "Al", "Al", "Al", "Al", "N", "N", "N", "N", "N", "N", "N", "N", "Al", "Al", "Al", "Al", "Al", "Al", "Al", "Al", "N", "N", "N", "N", "N", "N", "N", "N", "Al", "Al", "Al", "Al", "Al", "Al", "Al", "Al", "N", "N", "N", "N", "N", "N", "N", "N", "Al", "Al", "Al", "Al", "Al", "Al", "Al", "Al", "N", "N", "N", "N", "N", "N", "N", "N", "Nb", "Nb", "Nb", "Nb", "Nb", "Nb", "Pb", "Pb", "Nb", "Nb", "Pb", "Nb", "Nb", "Nb", "Nb", "Pb", "Nb", "Nb", "Pb", "Nb", "Nb", "Nb", "Nb", "Pb", "Nb", "Nb", "Pb", "Nb", "Nb", "Nb", "Nb", "Pb", "Nb"], "cartesian_positions_angstrom": [[-0.054, 1.67, -14.976], [-0.508, 5.335, -14.955], [-1.923, 7.953, -15.038], [-3.593, 10.515, -14.883], [2.201, 3.174, -14.933], [1.052, 8.209, -14.216], [-1.618, 12.377, -13.714], [1.871, 6.034, -12.96], [0.146, 3.598, -12.733], [-0.975, 9.651, -12.798], [-1.345, 6.388, -12.579], [1.686, 1.032, -12.591], [-3.48, 8.713, -12.669], [3.157, 3.716, -12.294], [1.479, 8.05, -10.451], [-3.077, 10.694, -10.342], [-1.602, 8.131, -10.322], [-6.157, 10.704, -10.3], [0.095, 5.394, -10.274], [-1.548, 2.806, -10.208], [-0.063, 10.722, -10.245], [1.551, 2.672, -10.21], [-1.558, 6.267, -9.836], [3.136, 3.624, -9.735], [-4.629, 11.631, -9.674], [-3.156, 8.935, -9.623], [-0.01, 8.924, -9.651], [-1.59, 11.644, -9.628], [1.562, 6.336, -9.609], [0.035, 3.62, -9.599], [-1.562, 6.276, -7.844], [3.124, 3.595, -7.791], [-3.124, 8.952, -7.744], [-4.642, 11.64, -7.765], [-0.001, 8.951, -7.769], [-1.568, 11.646, -7.751], [1.553, 6.304, -7.735], [0.013, 3.602, -7.726], [-1.558, 8.049, -7.188], [0.002, 0.006, -7.178], [1.576, 2.688, -7.185], [-0.017, 10.744, -7.158], [-0.012, 5.403, -7.178], [-1.55, 2.689, -7.174], [-3.112, 10.745, -7.149], [-3.09, 5.401, -7.168], [-4.663, 8.063, -5.268], [-3.107, 10.754, -5.261], [1.559, 8.08, -5.273], [-1.553, 8.06, -5.283], [3.107, 5.378, -5.271], [-0.007, 5.392, -5.276], [0.0, 0.002, -5.275], [1.563, 2.689, -5.276], [-1.555, 11.658, -4.677], [1.551, 0.898, -4.678], [-0.003, 8.96, -4.679], [-3.105, 8.959, -4.679], [1.554, 6.279, -4.685], [-1.553, 6.277, -4.67], [3.108, 3.588, -4.678], [0.005, 3.59, -4.691], [-1.553, 11.656, -2.781], [1.553, 0.897, -2.781], [0.0, 8.966, -2.781], [-3.106, 8.966, -2.781], [1.553, 6.276, -2.781], [-1.553, 6.276, -2.781], [3.106, 3.586, -2.781], [0.0, 3.586, -2.781], [-4.659, 8.069, -2.193], [-3.106, 10.759, -2.193], [1.553, 8.069, -2.193], [-1.553, 8.069, -2.193], [3.106, 5.38, -2.193], [0.0, 5.38, -2.193], [0.0, 0.0, -2.193], [1.553, 2.69, -2.193], [-4.659, 8.069, -0.294], [-3.106, 10.759, -0.294], [1.553, 8.069, -0.294], [-1.553, 8.069, -0.294], [3.106, 5.38, -0.294], [0.0, 5.38, -0.294], [0.0, 0.0, -0.294], [1.553, 2.69, -0.294], [-1.553, 11.656, 0.294], [1.553, 0.897, 0.294], [0.0, 8.966, 0.294], [-3.106, 8.966, 0.294], [1.553, 6.276, 0.294], [-1.553, 6.276, 0.294], [3.106, 3.586, 0.294], [0.0, 3.586, 0.294], [-1.553, 11.656, 2.193], [1.553, 0.897, 2.193], [0.0, 8.966, 2.193], [-3.106, 8.966, 2.193], [1.553, 6.276, 2.193], [-1.553, 6.276, 2.193], [3.106, 3.586, 2.193], [0.0, 3.586, 2.193], [-4.659, 8.069, 2.781], [-3.106, 10.759, 2.781], [1.553, 8.069, 2.781], [-1.553, 8.069, 2.781], [3.106, 5.38, 2.781], [0.0, 5.38, 2.781], [0.0, 0.0, 2.781], [1.553, 2.69, 2.781], [-4.656, 8.073, 4.674], [-3.106, 10.759, 4.675], [1.557, 8.067, 4.683], [-1.548, 8.069, 4.68], [3.11, 5.379, 4.678], [0.004, 5.378, 4.68], [-0.0, 0.001, 4.68], [1.552, 2.691, 4.683], [-1.554, 11.654, 5.264], [1.555, 0.896, 5.274], [0.005, 8.974, 5.268], [-3.102, 8.967, 5.268], [1.56, 6.27, 5.275], [-1.548, 6.274, 5.273], [3.106, 3.588, 5.273], [0.0, 3.588, 5.281], [-1.559, 11.652, 7.156], [3.102, 3.59, 7.172], [0.007, 8.984, 7.163], [-1.543, 6.27, 7.174], [1.569, 6.259, 7.175], [-3.096, 8.973, 7.164], [0.001, 3.591, 7.186], [-4.656, 11.653, 7.175], [-1.536, 8.071, 7.737], [4.651, 2.68, 7.741], [1.544, 8.057, 7.735], [0.013, 5.389, 7.78], [1.55, 2.689, 7.76], [-4.655, 8.1, 7.763], [-3.101, 10.754, 7.772], [-1.533, 2.679, 7.799], [4.644, 2.674, 9.617], [-1.502, 8.057, 9.618], [1.523, 8.024, 9.613], [0.007, 5.408, 9.69], [1.538, 2.673, 9.657], [-4.655, 8.176, 9.662], [-3.125, 10.751, 9.684], [-1.472, 2.652, 9.73], [1.516, 0.87, 10.196], [-1.616, 6.246, 10.192], [0.006, 9.065, 10.215], [1.633, 6.241, 10.305], [-3.016, 8.932, 10.28], [3.093, 3.531, 10.301], [0.028, 3.651, 10.305], [-1.601, 11.661, 10.335], [-3.143, 7.064, 11.854], [-1.549, 9.807, 11.983], [1.476, 4.213, 12.096], [-1.88, 4.495, 12.147], [3.804, 2.317, 12.212], [1.548, 1.135, 12.324], [-0.168, 7.176, 12.614], [-4.5, 9.131, 13.421], [-0.726, 2.606, 13.846], [-2.46, 10.945, 14.502], [2.223, 2.824, 14.63], [-2.146, 7.675, 14.655], [0.217, 9.111, 14.648], [0.754, 5.372, 14.509], [0.457, 0.458, 15.122], [-1.998, 4.77, 15.572], [-4.515, 9.128, 16.399], [-0.004, 6.712, 16.832], [-1.564, 9.4, 16.952], [2.696, 4.698, 16.859], [-3.08, 11.999, 16.955], [0.377, 3.345, 16.885], [-3.237, 6.932, 17.416], [0.441, 0.549, 18.076], [-2.047, 4.866, 18.675], [2.416, 2.53, 19.193], [0.901, 5.139, 19.206], [-1.031, 11.184, 19.211], [-0.655, 7.76, 19.261], [-3.361, 9.839, 19.24], [-0.801, 2.708, 19.777], [-3.338, 7.044, 20.462], [0.455, 0.669, 21.041]]}}], "run_times": ["structure search with the learned potential PET-MAD (191 atoms): 932 s on 16 vCPUs (AMD EPYC).", "r²SCAN relaxation in our DFT code (191 atoms): 963 s on 16 vCPUs (Intel Xeon).", "r²SCAN single point in our DFT code (191 atoms): 1,011 s on 16 vCPUs (Intel Xeon)."]}